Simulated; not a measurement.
{"formula": "La2OS2", "space_group": "Pnma", "property": "lattice thermal conductivity", "of": {"temperature_K": 600}, "method": {"name": "the phonons' Boltzmann equation with three-phonon, four-phonon and isotope scattering, and wave-like tunnelling between branches, on forces from r²SCAN", "program": "The DFT code, phono3py 4.13 and FourPhonon 1.3, with our own scripts for the force constants", "known_error": "In our test of r²SCAN near 300 K on 7 crystals with such strongly damped phonons, it was typically a factor of 1.4 from the measured value, and mostly too low."}, "notes": ["The crystal is taken as perfectly ordered, and any mixing of its elements on one kind of site, as in a solid solution, would usually lower the conductivity, and greatly if their masses differ widely.", "The conductivity is a mean over directions, for the perfect lattice as it is at 0 K, whether or not that survives to this temperature.", "The force constants were fitted to the forces in 70 randomly displaced supercells, with Born charges found by perturbation theory with r²SCAN.", "The strongest bonds set the cubic forces' share, which says little of a loosely held atom.", "The carriers' medians are weighted by the heat that each mode carries, and that of the free path needn't be the product of the other two. These medians follow whichever modes still carry the heat, so more scattering can raise them.", "The carriers' speed along a direction is only its part that way, and the figures that name no direction are of the mean.", "Branches are counted from the lowest at each wavevector.", "The phonons' mesh has 405 wavevectors, and a listed mode's share of the heat is that of all its equivalent wavevectors together. The modes nearest Γ also stand for the longer waves that the mesh misses, so their shares, and those of the lowest frequencies, depend on the mesh.", "Tunnelling between branches is in the conductivity, and is left out of the shares of the heat and of the medians.", "An element's sites are numbered in the order in which the structure lists them.", "Wavevectors q are in the reciprocal axes of the conventional cell.", "The remaining notes are on the crystal's structure and ground state.", "The gap in r²SCAN is typically 20 to 30% too narrow, by our tests."], "caution": "Some of these results are doubtful; see the notes after them.", "values": {"conductivity_W_per_m_K": 1.6, "conductivity_by_axis_W_per_m_K": {"a": 0.85, "b": 2.5, "c": 1.4}, "isotopically_pure_conductivity_W_per_m_K": 1.6, "conductivity_in_100_nm_grains_W_per_m_K": 1.3, "conductivity_by_axis_within_one_100_nm_grain_W_per_m_K": {"a": 0.66, "b": 2.1, "c": 1.0}, "frequency_below_which_heat_is_carried_in_100_nm_grains_cm-1": {"50%": 54, "90%": 141}, "percent_of_heat_by_the_lowest_three_branches_in_100_nm_grains": 42, "lattice_thermal_diffusivity_mm2_per_s": 0.92, "isochoric_heat_capacity_MJ_per_m3_K": 1.73, "heat_carriers": {"median_free_path_nm": 13, "median_speed_km_per_s": 2.2, "median_lifetime_ps": 5.7, "percent_of_heat_capacity_that_carries_half_the_heat": 0.93}, "heat_carriers_along_the_best_direction": {"median_speed_km_per_s": 1.7, "median_lifetime_ps": 3.7, "percent_of_heat_capacity_that_carries_half_the_heat": 1.6}, "heat_carriers_along_the_worst_direction": {"median_speed_km_per_s": 1.5, "median_lifetime_ps": 11, "percent_of_heat_capacity_that_carries_half_the_heat": 0.13}, "frequency_below_which_heat_is_carried_cm-1": {"50%": 42, "90%": 117}, "percent_of_heat_by_frequency_cm-1": {"0 to 25": 21, "25 to 50": 35, "50 to 75": 19, "75 to 100": 11, "100 to 125": 5, "125 to 150": 2, "150 to 175": 1, "175 to 200": 1, "200 to 225": 1, "over 225": 5}, "percent_of_heat_by_branch": {"1": 14, "2": 22, "3": 17, "4": 6, "5": 10, "6": 4, "7 to 60": 27}, "modes_that_carry_the_most_heat": [{"branch": 3, "at": "q = (0, 0, 1/9)", "equivalent_wavevectors": 2, "frequency_cm-1": 26, "speed_km_per_s": 4.8, "lifetime_ps": 40, "percent_of_heat": 4.7}, {"branch": 2, "at": "q = (0, 1/15, 1/9)", "equivalent_wavevectors": 4, "frequency_cm-1": 22, "speed_km_per_s": 2.8, "lifetime_ps": 50, "percent_of_heat": 3.6}, {"branch": 3, "at": "q = (0, 1/15, 0)", "equivalent_wavevectors": 2, "frequency_cm-1": 28, "speed_km_per_s": 5.1, "lifetime_ps": 23, "percent_of_heat": 3.2}, {"branch": 2, "at": "q = (1/3, 1/15, 1/9)", "equivalent_wavevectors": 8, "frequency_cm-1": 26, "speed_km_per_s": 2.6, "lifetime_ps": 24, "percent_of_heat": 3.1}, {"branch": 2, "at": "q = (0, 1/15, 0)", "equivalent_wavevectors": 2, "frequency_cm-1": 12, "speed_km_per_s": 2.4, "lifetime_ps": 74, "percent_of_heat": 2.2}, {"branch": 2, "at": "q = (0, 0, 1/9)", "equivalent_wavevectors": 2, "frequency_cm-1": 13, "speed_km_per_s": 2.4, "lifetime_ps": 78, "percent_of_heat": 2.2}, {"branch": 1, "at": "q = (1/3, 0, 0)", "equivalent_wavevectors": 2, "frequency_cm-1": 14, "speed_km_per_s": 2.0, "lifetime_ps": 69, "percent_of_heat": 2.1}, {"branch": 2, "at": "q = (1/3, 0, 0)", "equivalent_wavevectors": 2, "frequency_cm-1": 16, "speed_km_per_s": 2.3, "lifetime_ps": 46, "percent_of_heat": 1.9}], "heat_capacity_weighted_anharmonic_linewidth_percent_of_frequency": 4.5, "cubic_forces_at_classical_thermal_displacements_percent_of_harmonic": 22, "four_phonon_percent_of_heat_carrying_phonons_scattering": 9, "tunnelling_percent_of_conductivity": 14}, "structure": {"cell": {"a": 15.997, "b": 4.084, "c": 7.143}, "sites": [["La", "4c", 0.039, 0.25, 0.2082], ["La", "4c", 0.1727, 0.25, 0.7582], ["O", "4c", 0.0329, 0.25, 0.8665], ["S", "4c", 0.3261, 0.25, 0.5415], ["S", "4c", 0.3936, 0.25, 0.0137]], "relaxed_in": "r²SCAN", "starting_structure": "a calculated one from the Materials Project"}, "ground_state": {"method": "r²SCAN", "program": "dft", "energy_above_hull_meV_per_atom": 8, "magnetic_order": "none"}, "notes_on_the_results": {"notes": ["The conductivity would be 9% higher without four-phonon scattering, and 2% lower in the relaxation-time approximation.", "Our own correction for the longest sound waves, which phono3py's mesh samples poorly, gives 11% of the conductivity.", "The grains' walls are taken to scatter every phonon. The conductivity in grains includes 0.23 W/(m K) of tunnelling, which was calculated again with the walls' scattering added to the modes' widths. The values by axis within one grain include tunnelling.", "Tunnelling isn't calculated again for the mean values without four-phonon scattering and with one isotope of each element, but is held at 0.23 W/(m K).", "By the fitted force constants, the lowest optical mode at Γ is 31 cm⁻¹, moving the atoms mostly along b, with 81% of its kinetic energy on La (45% on La1 and 36% on La2) and 15% on S; and the lowest mode of the waves that double the cell, at q = (1/2, 0, 0), is 21 cm⁻¹, moving the atoms mostly along b, with 79% of its kinetic energy on La (41% on La1 and 38% on La2) and 17% on S. Under 40 cm⁻¹ the fit can be off by tens of cm⁻¹, and can hide a weak instability. A mode can be low because its atoms are heavy, so these shares needn't show which atom is held most loosely.", "At 600 K its phonons are strongly damped. Heat then also shifts their frequencies, which is left out, and can change the value by a third or more.", "A separate calculation of its harmonic spectrum, by frozen waves, found no imaginary mode at its own wavevectors.", "The remaining notes are on the crystal's structure and ground state.", "The crystal lies 8 meV per atom above another structure of this formula, one from the Materials Project in space group P2_1/c."]}, "run_times": {"this_property": ["Drawing of randomly displaced supercells: 2 s on 4 vCPUs (Intel Xeon).", "r²SCAN single point, 72 runs: from 10 s (60 atoms, 3 k-points) to 31 s (100 atoms, 4 k-points) on 16 vCPUs, summing to 20 min.", "r²SCAN single point, 2 runs (60 atoms, 2 k-points): 19 to 20 s each on 4 vCPUs (AMD EPYC).", "r²SCAN DFPT permittivity and Born charges with their ground state (20 atoms, 36 k-points, further k-points of its own for the field's response): 28 s on 16 vCPUs (AMD EPYC).", "phono3py and FourPhonon, phonon Boltzmann transport with three-phonon scattering and randomly sampled four-phonon processes, after a fit of force constants to given forces (20 atoms, 405 three-phonon q-points): 4.5 min on 16 vCPUs (AMD EPYC).", "Together these used 6.7 vCPU-hours."]}}